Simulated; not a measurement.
{"material": "amorphous Al₀.₉Y₀.₁O₀.₉₁N₀.₃₉ on GaN", "family": "amorphous insulators on GaN and silicon carbide", "design": {"channel": "GaN", "host": "Al", "guest": "Y", "share": 0.1, "nitrogen": 0.3}, "what": "one cell of amorphous Al₀.₉Y₀.₁O₀.₉₁N₀.₃₉", "formula": "Al50Y6N22O51", "method": "Quenched from the melt with the learned potential PET-MAD, which also gave the vibrations, and relaxed with its cell in r²SCAN (our DFT code). The gap with vibrations is from one snapshot, so its difference from the gap at rest is noisy. A gap is at Γ. It passes over one filled level for every 20 anions, and up to as many empty ones that are spread over fewer than ten atoms. Our DFT code is version 0.2.0, and VASP is version 6.6.1, in our patched build r10. PET-MAD gives forces in two ways, as the gradient of its energy and by a quicker direct prediction, which needn't agree with it. This cell was quenched with the gradient, and the glasses in the method's own check against measurements with the direct forces. The optical permittivity is from r²SCAN in VASP.", "check_against_measurements": {"summary": "Barriers for holes were compared with 18 photoemission values from three groups, mostly of simple oxides on GaN. A change of insulator within one group's values was 0.63 eV off, against 1.03 eV for predicting no change, but among the metal oxides alone it was hardly better than predicting no change. Barriers for electrons failed the same check (1.6 eV off, no better than no change), and oxynitrides, the interface's own dipole and the other properties are unchecked.", "properties": {"barrier for holes": {"bar": "missed, with an error in a change of 0.63 eV, where 0.5 was allowed and predicting no change gives 1.03", "least_change_taken_as_resolved": "0.65 eV"}}, "failed": {"barrier for electrons": "an error in a change of 1.63 eV, against a bar of 0.50 and 1.60 for predicting no change"}}, "known_limit": "Against 12 measured cases on GaN and SiC, ten of this method's conduction edges were within about 0.8 eV, as often high as low. MgO's was about 3 eV too low, and that of an oxide of Al and Ti 1.5 eV too high. So a change in the barrier for electrons between insulators was no better than predicting none.", "caveats": ["By our own rule, a cell is partly crystallised if its cations' strongest Bragg peak is over half a perfect crystal's. Glassy ones have 0.15 to 0.4 of it, and some lie between.", "The hybrid's gaps of these glasses can miss those of real films by about 2 eV either way. Silica's is 9.9 eV against a measured 8.9 (Afanas'ev and Stesmans, 2000), and MgO's barriers on GaN are 2.3 eV for holes and 0.1 for electrons, against a measured 1.2 and 2.8 (Supardan and colleagues, 2019)."], "quench_ps": 13.8, "partly_crystallised": false, "density_g_cm3": 3.372, "optical_permittivity_zz": 3.442, "gap_ev": {"r2scan": 3.494, "hse06": 4.349, "dielectric_dependent_pbe0": 5.431, "dielectric_dependent_pbe0_with_vibrations": 5.333}, "cations": {"Al": {"anions_around": 4.26, "median_bond_angstrom": 1.834}, "Y": {"anions_around": 6.5, "median_bond_angstrom": 2.362}}, "largest_force_left_ev_angstrom": 0.017, "structure_from_learned_potential": {"lattice_angstrom": [[11.389, 0.0, 0.0], [0.0, 11.389, 0.0], [0.0, 0.0, 11.389]], "sites_fractional": [["N", 0.4529, 0.7259, 0.1761], ["Al", 0.018, 0.2909, 0.4793], ["Al", 0.8119, 0.0286, 0.7763], ["O", 0.663, 0.7074, 0.0628], ["O", 0.8412, 0.4119, 0.2726], ["Al", 0.4901, 0.5699, 0.6479], ["Al", 0.0852, 0.2422, 0.1973], ["Al", 0.9865, 0.7607, 0.1295], ["N", 0.3232, 0.9553, 0.4511], ["O", 0.4643, 0.3393, 0.9153], ["O", 0.6258, 0.5328, 0.2608], ["Al", 0.6961, 0.7815, 0.7611], ["O", 0.1435, 0.5733, 0.6496], ["O", 0.0523, 0.3339, 0.3332], ["O", 0.3924, 0.121, 0.0375], ["N", 0.5263, 0.348, 0.4273], ["N", 0.9095, 0.2201, 0.1542], ["Al", 0.4994, 0.1771, 0.674], ["Al", 0.3874, 0.3506, 0.5059], ["N", 0.8011, 0.9336, 0.3735], ["Al", 0.3918, 0.4898, 0.9199], ["N", 0.7024, 0.3026, 0.0157], ["N", 0.6958, 0.9285, 0.8245], ["O", 0.2618, 0.2283, 0.8446], ["O", 0.2367, 0.823, 0.6306], ["Al", 0.1003, 0.5271, 0.0156], ["Y", 0.6918, 0.5579, 0.9113], ["O", 0.8014, 0.4029, 0.7916], ["O", 0.3986, 0.5703, 0.7877], ["Al", 0.4812, 0.0157, 0.4314], ["O", 0.4201, 0.8782, 0.7886], ["O", 0.0458, 0.7811, 0.7707], ["O", 0.2398, 0.3961, 0.4604], ["Al", 0.2106, 0.9637, 0.5651], ["O", 0.0673, 0.0036, 0.5274], ["N", 0.5435, 0.9675, 0.2633], ["Al", 0.1063, 0.7151, 0.3622], ["N", 0.4591, 0.0909, 0.8064], ["O", 0.9613, 0.4361, 0.51], ["Al", 0.2437, 0.531, 0.5436], ["Al", 0.8551, 0.5497, 0.5408], ["O", 0.304, 0.9777, 0.1686], ["Al", 0.3397, 0.6717, 0.3126], ["Al", 0.1095, 0.7278, 0.634], ["O", 0.4524, 0.755, 0.4025], ["O", 0.7439, 0.0268, 0.1195], ["N", 0.8157, 0.1422, 0.8943], ["Al", 0.5588, 0.3613, 0.0429], ["Al", 0.973, 0.1636, 0.8757], ["Al", 0.5232, 0.2471, 0.3029], ["O", 0.6688, 0.7449, 0.3472], ["Al", 0.6973, 0.0244, 0.2709], ["Y", 0.0055, 0.4273, 0.7303], ["Al", 0.5404, 0.9584, 0.8547], ["O", 0.0298, 0.4158, 0.0973], ["Al", 0.3502, 0.7884, 0.5222], ["O", 0.616, 0.5308, 0.7298], ["O", 0.3839, 0.4816, 0.5875], ["Al", 0.4613, 0.0011, 0.1259], ["O", 0.5795, 0.5916, 0.5106], ["O", 0.1363, 0.1034, 0.2846], ["N", 0.6362, 0.2627, 0.7098], ["N", 0.9877, 0.0271, 0.7895], ["Al", 0.8779, 0.3874, 0.111], ["O", 0.5207, 0.9106, 0.0095], ["Al", 0.9455, 0.6696, 0.8095], ["O", 0.7377, 0.4347, 0.5313], ["Al", 0.96, 0.4862, 0.3493], ["Al", 0.6172, 0.4782, 0.4153], ["N", 0.2131, 0.9498, 0.9313], ["Al", 0.5411, 0.8083, 0.2822], ["Al", 0.4227, 0.7249, 0.8009], ["O", 0.003, 0.8146, 0.2805], ["O", 0.5756, 0.7231, 0.8513], ["Y", 0.7728, 0.8671, 0.0096], ["O", 0.804, 0.7123, 0.8532], ["N", 0.68, 0.1848, 0.3097], ["O", 0.8583, 0.6203, 0.4047], ["O", 0.2262, 0.3192, 0.2164], ["N", 0.0347, 0.3035, 0.8698], ["O", 0.8956, 0.2023, 0.4267], ["N", 0.5163, 0.5215, 0.0289], ["O", 0.8035, 0.5176, 0.066], ["O", 0.5417, 0.1149, 0.539], ["O", 0.2721, 0.6603, 0.4632], ["Al", 0.513, 0.7385, 0.021], ["Al", 0.4051, 0.2008, 0.9034], ["N", 0.9661, 0.8627, 0.0088], ["Al", 0.1914, 0.438, 0.3159], ["Al", 0.7289, 0.2718, 0.8533], ["Al", 0.7329, 0.6093, 0.1678], ["O", 0.4079, 0.1406, 0.3353], ["O", 0.9011, 0.5966, 0.6769], ["O", 0.0202, 0.5575, 0.8831], ["Al", 0.8287, 0.2529, 0.2915], ["Al", 0.1672, 0.3029, 0.9504], ["O", 0.7181, 0.782, 0.6053], ["O", 0.1038, 0.6686, 0.081], ["O", 0.5835, 0.9079, 0.4976], ["O", 0.4554, 0.7253, 0.6312], ["O", 0.8424, 0.7182, 0.1862], ["Y", 0.7092, 0.2059, 0.5195], ["O", 0.2387, 0.0511, 0.6885], ["Y", 0.2564, 0.7898, 0.0836], ["Y", 0.9888, 0.9943, 0.3572], ["Al", 0.9863, 0.0828, 0.634], ["Al", 0.4879, 0.5643, 0.1837], ["O", 0.3607, 0.2471, 0.6228], ["N", 0.0723, 0.233, 0.6198], ["Al", 0.5921, 0.7463, 0.4993], ["N", 0.2519, 0.4415, 0.9963], ["Al", 0.6902, 0.4102, 0.6803], ["O", 0.1466, 0.1822, 0.0548], ["Al", 0.2207, 0.2064, 0.6892], ["Al", 0.2414, 0.0615, 0.0442], ["Al", 0.8286, 0.7678, 0.3374], ["Al", 0.2807, 0.0476, 0.3153], ["N", 0.0927, 0.5626, 0.3236], ["N", 0.3472, 0.5195, 0.2537], ["O", 0.3712, 0.7178, 0.9517], ["O", 0.227, 0.7695, 0.275], ["O", 0.0501, 0.7622, 0.4985], ["Al", 0.3309, 0.4002, 0.144], ["N", 0.8171, 0.0494, 0.614], ["Al", 0.7886, 0.1639, 0.0563], ["O", 0.4729, 0.3181, 0.1656], ["Al", 0.74, 0.9298, 0.5298], ["Al", 0.0561, 0.9064, 0.8797], ["Al", 0.3146, 0.9869, 0.8072]]}, "structure_after_r2scan": {"lattice_angstrom": [[11.339, 0.01, -0.144], [0.01, 11.56, 0.333], [-0.144, 0.333, 11.307]], "sites_fractional": [["N", 0.4537, 0.7244, 0.1727], ["Al", 0.0148, 0.2919, 0.487], ["Al", 0.8139, 0.0309, 0.7799], ["O", 0.6614, 0.7044, 0.0586], ["O", 0.8446, 0.4171, 0.2782], ["Al", 0.4767, 0.5728, 0.6445], ["Al", 0.086, 0.2334, 0.2072], ["Al", 0.9902, 0.7497, 0.1258], ["N", 0.3248, 0.9526, 0.4516], ["O", 0.4556, 0.3448, 0.91], ["O", 0.6238, 0.5346, 0.2615], ["Al", 0.6974, 0.7867, 0.7648], ["O", 0.1364, 0.579, 0.6379], ["O", 0.0524, 0.3312, 0.3388], ["O", 0.394, 0.1224, 0.0358], ["N", 0.5221, 0.3483, 0.4293], ["N", 0.9084, 0.2313, 0.1589], ["Al", 0.4984, 0.1752, 0.6722], ["Al", 0.3849, 0.3595, 0.5104], ["N", 0.8128, 0.9262, 0.3734], ["Al", 0.3875, 0.4918, 0.9141], ["N", 0.6847, 0.2879, 0.0084], ["N", 0.6997, 0.9283, 0.8288], ["O", 0.2585, 0.2266, 0.8461], ["O", 0.2446, 0.8198, 0.6344], ["Al", 0.1056, 0.5287, 0.0126], ["Y", 0.6863, 0.5551, 0.9047], ["O", 0.7954, 0.4007, 0.7895], ["O", 0.3877, 0.581, 0.782], ["Al", 0.4847, 0.0145, 0.4318], ["O", 0.4262, 0.8856, 0.7823], ["O", 0.0436, 0.7844, 0.7635], ["O", 0.2358, 0.3855, 0.4629], ["Al", 0.2198, 0.9648, 0.5715], ["O", 0.0739, 0.0053, 0.5392], ["N", 0.5487, 0.9661, 0.2591], ["Al", 0.1179, 0.7122, 0.3638], ["N", 0.4617, 0.0939, 0.8116], ["O", 0.9561, 0.4328, 0.5182], ["Al", 0.2198, 0.5333, 0.5186], ["Al", 0.8497, 0.5465, 0.5422], ["O", 0.3057, 0.9782, 0.1697], ["Al", 0.3444, 0.6735, 0.3061], ["Al", 0.1138, 0.7331, 0.6317], ["O", 0.4528, 0.7602, 0.3969], ["O", 0.7537, 0.0278, 0.123], ["N", 0.8184, 0.1426, 0.8952], ["Al", 0.5514, 0.3589, 0.0405], ["Al", 0.9746, 0.1672, 0.8721], ["Al", 0.5215, 0.2474, 0.3079], ["O", 0.6717, 0.7452, 0.3495], ["Al", 0.7022, 0.0244, 0.2724], ["Y", 0.0035, 0.4309, 0.7336], ["Al", 0.5453, 0.9613, 0.8543], ["O", 0.0359, 0.4363, 0.1151], ["Al", 0.3503, 0.7924, 0.5146], ["O", 0.5982, 0.517, 0.7313], ["O", 0.3698, 0.4918, 0.5773], ["Al", 0.4631, 0.0016, 0.1227], ["O", 0.5723, 0.5931, 0.509], ["O", 0.1343, 0.0949, 0.2912], ["N", 0.6349, 0.2584, 0.7064], ["N", 0.9884, 0.0323, 0.7932], ["Al", 0.8905, 0.3953, 0.1221], ["O", 0.52, 0.9107, 0.0088], ["Al", 0.9437, 0.6708, 0.8029], ["O", 0.7314, 0.4405, 0.5312], ["Al", 0.9613, 0.4888, 0.3594], ["Al", 0.6088, 0.4814, 0.4181], ["N", 0.2151, 0.9539, 0.9314], ["Al", 0.5441, 0.8076, 0.277], ["Al", 0.4211, 0.7324, 0.7911], ["O", 0.0032, 0.7963, 0.2752], ["O", 0.5749, 0.7226, 0.8449], ["Y", 0.7762, 0.8681, 0.0181], ["O", 0.8052, 0.7077, 0.8533], ["N", 0.6788, 0.1821, 0.3133], ["O", 0.8662, 0.6195, 0.4051], ["O", 0.2251, 0.3161, 0.2209], ["N", 0.0297, 0.308, 0.8811], ["O", 0.8881, 0.2141, 0.4401], ["N", 0.5124, 0.5191, 0.026], ["O", 0.7963, 0.5083, 0.0642], ["O", 0.5369, 0.109, 0.5431], ["O", 0.2699, 0.6716, 0.457], ["Al", 0.5127, 0.7418, 0.0158], ["Al", 0.408, 0.2046, 0.8998], ["N", 0.9691, 0.8583, 0.0057], ["Al", 0.1876, 0.429, 0.3158], ["Al", 0.7233, 0.2677, 0.8526], ["Al", 0.7327, 0.6011, 0.163], ["O", 0.4114, 0.1357, 0.3327], ["O", 0.8962, 0.5982, 0.6743], ["O", 0.0232, 0.5594, 0.8788], ["Al", 0.8272, 0.2561, 0.2975], ["Al", 0.17, 0.3013, 0.9515], ["O", 0.7206, 0.7809, 0.6099], ["O", 0.1087, 0.6648, 0.0776], ["O", 0.591, 0.9091, 0.493], ["O", 0.461, 0.7312, 0.6247], ["O", 0.8422, 0.7092, 0.1813], ["Y", 0.7077, 0.2017, 0.5247], ["O", 0.2483, 0.0541, 0.6872], ["Y", 0.2569, 0.7917, 0.0735], ["Y", 0.0071, 0.9581, 0.3708], ["Al", 0.9871, 0.0822, 0.6339], ["Al", 0.4851, 0.5633, 0.1786], ["O", 0.3623, 0.2521, 0.6283], ["N", 0.0696, 0.2305, 0.6287], ["Al", 0.5921, 0.7476, 0.5013], ["N", 0.25, 0.4401, 0.9941], ["Al", 0.6804, 0.408, 0.6782], ["O", 0.15, 0.1814, 0.0624], ["Al", 0.2219, 0.2061, 0.6892], ["Al", 0.2424, 0.0632, 0.0425], ["Al", 0.8302, 0.7625, 0.3323], ["Al", 0.2838, 0.046, 0.3125], ["N", 0.1048, 0.5558, 0.3602], ["N", 0.3426, 0.5206, 0.2501], ["O", 0.371, 0.7238, 0.9438], ["O", 0.2264, 0.7673, 0.2624], ["O", 0.062, 0.7836, 0.4882], ["Al", 0.328, 0.4004, 0.1462], ["N", 0.8185, 0.0436, 0.6143], ["Al", 0.7904, 0.1682, 0.0578], ["O", 0.4688, 0.3201, 0.168], ["Al", 0.7476, 0.9252, 0.5287], ["Al", 0.0568, 0.9072, 0.8772], ["Al", 0.3218, 0.9906, 0.812]]}, "run_times": ["r²SCAN and HSE06 on the channel's crystal in our DFT code (4 atoms): 11 s on 16 vCPUs (Intel Xeon).", "melt and quench of the insulator on the channel with PET-MAD, 10 runs (314 atoms): 881 to 1,999 s each on 16 vCPUs (AMD EPYC, Intel Xeon).", "r²SCAN relaxation of the stack in our DFT code, 10 runs (404 atoms): 421 to 1,087 s each on 16 vCPUs (Intel Xeon).", "melt, quench and vibrations of the glass with PET-MAD, on its energy's gradient, 6 runs (129 atoms): 4,105 to 6,930 s each on 4 vCPUs (AMD EPYC).", "r²SCAN relaxation of the glass in our DFT code, 6 runs (129 atoms): 96 to 263 s each on 16 vCPUs (AMD EPYC, Intel Xeon).", "levels of the glass in our DFT code, once with HSE06 and twice with dielectric-dependent PBE0, 6 runs (129 atoms): 146 to 419 s each on 16 vCPUs (AMD EPYC, Intel Xeon)."]}